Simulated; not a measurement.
{"formula": "La5Cu", "space_group": "P4/mmm", "property": "magnetic ground state among collinear orders", "method": {"name": "r²SCAN", "program": "dft", "known_error": "On metals with no moment on V to Ni or in an f shell in our tests, it told rightly whether a magnet has a net moment or is an antiferromagnet in 4 of 7, gave moments to 7 of 18 that have no magnetic order, and made weak magnets' moments several times too large. Its competing phases and elements may have used any of our builds. Put on one zero, their energies agreed within 0.13 meV per atom in nine of ten, but about one magnetic run in fifty ended in another state."}, "notes": ["The moments are spins alone, and a site's is that within a sphere whose radius is about 0.4 of its atom's shortest bond.", "A label such as La2 counts that element's sites, in the structure's order.", "r²SCAN can give a metal moments that are too large, or that the real one lacks, and can choose the wrong order."], "caution": "Some of these results are doubtful; see the notes after them.", "values": {"magnetic_order": "antiferromagnetic", "kind_of_order_is_decided_in_this_method": true, "net_moment_μB_per_formula_unit": 0.0, "site_moments_μB": {"La2": [0.24, -0.24], "La3": [0.07, -0.07]}, "list_of_orders": [{"order": "the ground state's order (spins opposed in all of the La2–La2 pairs at 3.43 Å)", "energy_meV_per_magnetic_atom": -43}, {"order": "spins opposed in none of the La2–La2 pairs at 3.43 Å, all of the La1–La3 pairs at 3.72 Å, none of the La1–La1 pairs at 3.75 Å and all of the La1–La2 pairs at 5.31 Å", "energy_meV_per_magnetic_atom": 0}, {"order": "spins opposed in half of the La1–La1 pairs at 3.75 Å (0.2 μB on only 1/5 of the La)", "energy_meV_per_magnetic_atom": 16.9}]}, "structure": {"cell": {"a": 3.758, "c": 14.204}, "sites": [["La", "1a", 0, 0, 0], ["La", "2g", 0, 0, 0.3795], ["La", "2h", 0.5, 0.5, 0.1858], ["Cu", "1d", 0.5, 0.5, 0.5]], "relaxed_in": "r²SCAN", "starting_structure": "a calculated one from the Alexandria database"}, "ground_state": {"method": "r²SCAN", "program": "dft", "energy_above_hull_meV_per_atom": 10}, "notes_on_the_results": {"notes": ["By their coarse meshes of k-points, the list's energies can be several meV off.", "Spins are opposed in all of the La2–La2 pairs at 3.42 Å and in none at 3.76 Å. The spins form alternating (001) layers, 3.4 to 10.8 Å apart.", "This is the lowest state found from 30 collinear starts. The list's distances and energies, per magnetic atom, are from rougher runs with fewer k-points, on the structure relaxed from parallel spins. With the two compared states relaxed and with the full k-points, this state lies 49 meV per magnetic atom below the state that parallel spins led to. Some spins of a parallel start turned over by themselves, so there is no relaxed parallel state to compare with. The list leaves out further states, from +18.6 up. The atoms that count as magnetic here are 2/5 of the La."]}}